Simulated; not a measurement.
{"formula": "SrYCu10", "space_group": "Pmmm", "property": "plasma frequency and Fermi velocity", "method": {"name": "r²SCAN", "program": "The DFT code and BoltzTraP2 26.3.1", "known_error": "In our tests on 28 metals, its plasma frequencies missed the measured ones by 13% in the median and were mostly too high, most of all in the magnets Fe and FeSn, at 1.7 and 2.6 times the measured."}, "notes": ["BoltzTraP2 interpolated the bands from 9570 irreducible k-points. The sums over the Fermi surface are at 300 K, without spin–orbit coupling. The plasma frequency is Drude's, unscreened. All electrons are taken to have one mean free path λ, which isn't calculated. Correlations that make electrons heavier are left out."], "values": {"plasma_frequency_eV": 5.2, "rms_fermi_velocity_1e5_m_per_s": 5.73, "resistivity_times_mean_free_path_1e-16_ohm_m2": 11.9, "lowest_plasma_frequency_eV": 3.81, "highest_plasma_frequency_eV": 6.92, "resistivity_times_mean_free_path_along_best_axis_1e-16_ohm_m2": 7.26, "resistivity_times_mean_free_path_along_worst_axis_1e-16_ohm_m2": 19.1}, "structure": {"cell": {"a": 4.002, "b": 5.115, "c": 8.846}, "sites": [["Sr", "1a", 0, 0, 0], ["Y", "1g", 0, 0.5, 0.5], ["Cu", "1d", 0.5, 0, 0.5], ["Cu", "1f", 0.5, 0.5, 0], ["Cu", "2q", 0, 0, 0.3394], ["Cu", "2r", 0, 0.5, 0.1745], ["Cu", "4v", 0.5, 0.2564, 0.2597]], "relaxed_in": "r²SCAN", "starting_structure": "a calculated one from the Alexandria database"}, "ground_state": {"method": "r²SCAN", "program": "dft", "energy_above_hull_meV_per_atom": 2, "magnetic_order": "none"}, "notes_on_the_results": {"notes": ["The plasma frequency is 6.92 eV along a, 4.31 along c and 3.81 along b, with a root mean square of 5.20. On their own k-mesh, these sums have 0.47 states per eV and atom at the Fermi level.", "The resistivity times λ is 7.26 × 10⁻¹⁶ Ω m² along a, 16.0 along c and 19.1 along b, with a harmonic mean of 11.9."]}, "run_times": {"this_property": ["r²SCAN single point with band energies, 30 runs (12 atoms, 252 k-points): from 10 s (bands at 80 k-points) to 39 s (bands at 683 k-points) on 16 vCPUs (AMD EPYC), summing to 14 min.", "BoltzTraP2, band interpolation and Boltzmann transport, 4 runs (12 atoms, 8 bands): from 5 s (80 irreducible k-points) to 15 s (1,320 irreducible k-points) on 4 vCPUs (AMD EPYC), summing to 33 s.", "BoltzTraP2, band interpolation and Boltzmann transport, 2 runs (12 atoms, 8 bands): 51 s (3,536 irreducible k-points) and 5.9 min (9,570 irreducible k-points) on 32 vCPUs (AMD EPYC).", "Together these used 7.3 vCPU-hours."]}}